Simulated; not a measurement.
{"title": "Next cycle's ligand exchange, on β-Si₃N₄(0001) with 6.0 NH₂ and 6.0 NH per nm²: first GaMe₃ binds at N–H and loses Me as CH₄; then NH₃ replaces the grafted group's Me with NH₂, releasing CH₄ (twice); and in this step AlCl₃ monomer binds at the grafted group's N–H and loses Cl as HCl", "sort": "next cycle's ligand exchange", "process": "Steps of this sort occur in a precursor's half-cycle of atomic layer deposition. These molecules and this surface are one of many combinations that were calculated for comparison, and need not be a working process.", "equation": "Ga–N–H* + AlCl₃ → Ga–N–AlCl₂* + HCl", "notation": "A star marks what is bound to the surface. The atoms before a grafted atom count the surface's hydrogens that its ligands have taken, and it may be bonded to more. Me is methyl. AlCl₃ arrives as a monomer. Such compounds can form dimers or chains, and the energies leave out what it takes to part those.", "surface": "β-Si₃N₄(0001) with 6.0 NH₂ and 6.0 NH per nm², carrying the product of N–H* + GaMe₃ → N–GaMe₂* + CH₄, and then of N–GaMe₂* + NH₃ → N–GaMe(NH₂)* + CH₄, and then of N–GaMe(NH₂)* + NH₃ → N–Ga(NH₂)₂* + CH₄. Its Ga atom is bonded to one N and one NH₂ of the face's own", "molecules": ["GaMe₃, trimethylgallium (TMGa)", "NH₃, ammonia", "AlCl₃, aluminium trichloride", "HCl, hydrogen chloride"], "series": [{"series": "on β-Si₃N₄(0001) with 6.0 NH₂ and 6.0 NH per nm²: first GaMe₃ binds at N–H and loses Me as CH₄; then NH₃ replaces the grafted group's Me with NH₂, releasing CH₄ (twice); and in this step MCl₃ binds at the grafted group's N–H and loses Cl as HCl", "what_changes": "the central atom M", "here": "Al (monomer)"}, {"series": "on β-Si₃N₄(0001) with 6.0 NH₂ and 6.0 NH per nm²: first GaMe₃ binds at N–H and loses Me as CH₄; then NH₃ replaces the grafted group's Me with NH₂, releasing CH₄ (twice); and in this step AlL₃ binds at the grafted group's N–H and loses L as HL", "what_changes": "the ligand L", "here": "Cl (monomer)"}, {"series": "on β-Si₃N₄(0001) with 6.0 NH₂ and 6.0 NH per nm², at a grafted M–NH₂: AlCl₃ monomer binds at N–H and loses Cl as HCl", "what_changes": "the hydroxide or amide that is grafted beneath", "here": "Ga(NH₂)₂"}], "method": {"slab": "The slab was cut from the bulk crystal, with five atomic planes. Its lowest layers are held at the bulk's places, and their cut bonds are capped with H. Its top was annealed with the learned potential PET-MAD-S 1.6, and r²SCAN+rVV10 then chose among several forms. The cell has r²SCAN+rVV10's own lattice constants. The crystal's own narrow channels run straight through the slab, to its held back. For this record DFT relaxed all but the 60 held atoms of the slab's 165 (GaSi₄₅N₇₁H₄₈), in a periodic cell of 13.16 by 13.16 Å at 120° (1.50 nm²) that is 25 Å high. Any DFT that went into making the slab beforehand, as for its lattice constants, was done in our DFT code, another plane-wave PAW code.", "dft": "Plane-wave PAW DFT in VASP 6.6.1, with a cutoff of 500 eV, the Γ point alone, Gaussian smearing of 0.01 eV and a dipole correction. Each gas is one molecule in a box, at the same cutoff. The PAW datasets are VASP's Al, Cl_h, Ga_d, H_GW, N_GW_new and Si, whose projectors are applied in real space on slabs. Structures were converged on r²SCAN+rVV10's own forces, to 0.03 eV/Å unless a doubt says otherwise, by our optimiser, in which a learned potential only chooses the next point. Each energy is then a single point from a fresh start, with its total moment held at a whole number. Where a closed shell on a slab had orbitals that polarise easily, or a narrow gap, a start with opposed moments was tried too, and a triplet if that won, if the gap was narrow or, in r²SCAN+rVV10, if one atom had filled and empty levels close together. A molecule with a small gap was tried at other total moments. Other methods began from r²SCAN+rVV10's moments, and on a slab kept an open shell's total. The lowest state is given, and that search can miss a lower one. The values in HSE06-D3(BJ), rev-vdW-DF2 and RPBE are such single points on r²SCAN+rVV10's structures, and not those methods' own minima or saddles. RPBE has no dispersion term, so can put a state that dispersion binds, as it does a large adsorbed molecule, far too high. Short launches in RPBE start each run, seed its spins, and print the charges of r²SCAN+rVV10's orbitals, which they then hold still. Their energies and forces, of which VASP can warn, aren't used.", "search": "Paths were searched with the potential PET-MAD (PET-MAD-S 1.6, learned from r²SCAN without spin), with D3(BJ) added. From 14 choices of reacting atoms it relaxed 273 poses with the bonds half made, tried to climb from 33 of them to saddles, and drove the bonds from 20 other starts, and found 29 paths, repeats included. The choices were of these sorts: at an NH₂ bonded to one Ga, with that group's own hydrogen; at an NH₂ bonded to one Ga, with the proton brought to an NH₂ bonded to one Si; at an NH₂ bonded to one Ga, with the proton brought to an NH bonded to two Si; at an NH₂ bonded to one Ga, with the proton brought to an NH₂ bonded to one Ga. A second learned potential made 160 further searches for saddles and relaxed 200 poses of the adsorbed gas. 6 of the lowest paths were then tried in DFT. The record gives one that runs downhill from the gas if there is one, and otherwise the lowest, preferring those without side reactions. Each saddle has a negative curvature in DFT, and was followed down on both sides. A lower path, or another reaction altogether, may exist. Any barrier between the gas and the path's start wasn't searched for in DFT.", "zero_point_terms": "They are harmonic, from the vibrations of 12 atoms at and around the reacting bonds, with all the others held. Each is for r²SCAN+rVV10's own states, and needn't suit a method whose value is between others. DFT's are from central differences of 0.03 Å, which soften the turning of an X–H, so that a free H₂'s or HF's reads up to about 200i cm⁻¹. "}, "known_errors": ["This sort of step missed our check against measurements. Against 4 measured apparent activation energies, of silanes with silica's OH and of water with Al–CH₃, with zero-point terms added, r²SCAN+rVV10 was off by 0.27 eV on average (31% of their mean size), and too low in 2. On the same structures the error was 0.26 eV (30%) in HSE06-D3(BJ), 0.28 eV (33%) in rev-vdW-DF2, 0.48 eV (56%) in RPBE. Of 5 differences over 0.3 eV between those cases, r²SCAN+rVV10 had the right sign in 3, and was off by 0.45 eV (55%) on average. One reference was measured in supercritical CO₂, and one is our slope through two measured rates. No barrier of a metal precursor, or on a nitride, was checked. As a rough test of energies, one molecule's ligand exchanges in r²SCAN+rVV10 released this share of a whole cycle's measured heat, which includes the film's condensation: 72% for Al₂O₃. These checks, and any counts of repeated searches, are from calculations in our DFT code, another code. On our DFT code's structures for 81 cases, VASP's barriers and energies differed from that code's by a mean 0.016 eV in r²SCAN+rVV10 (1.4% of their mean size), by 0.009 eV or less in HSE06-D3(BJ) and RPBE (under 1%), and by 0.031 eV in rev-vdW-DF2 (3%). In the 38 quickest of 64 cases that were repeated whole, r²SCAN+rVV10's values differed by a median 0.013 eV (1%). But three of those searches ended with another path or site, and had values up to fourfold, or 1.5 eV, apart.", "In 97 random steps of this kind, searched with one potential, a second search with twice the tries found a path more than 0.1 eV lower, or one with no barrier, in 16, where barriers averaged 0.9 eV. Three slower ones hadn't ended, and neither search can find a mechanism that wasn't among its routes.", "In our DFT code, a finer k-mesh moved barriers and reaction energies by under 0.01 eV on average (under 1%), and by 0.17 eV at most.", "Energies are electronic ones, extrapolated to no smearing, with no zero-point, thermal or entropy terms and no spin–orbit coupling. They hold for this slab and coverage, and the slab's size wasn't varied for this case."], "doubts": ["Some of these results are doubtful; see the notes after them."], "reacting_bonds": {"site_and_mechanism": "at an NH₂ bonded to one Ga, with the proton brought to an NH bonded to two Si (as the search began, since a pair that it drew together doesn't meet on the path)", "bonds_to_form": ["Al166–N158"], "bonds_to_break": ["N158–H160", "Al166–Cl167"], "pairs_that_the_search_drew_together": ["H160–Cl167", "H160–N98"]}, "outcome": "Three saddles were found on the path. The path's largest rise is from the adsorbed complex to the products apart.", "values": [{"quantity": "barrier", "definition": "The energy of saddle 1 less that of the adsorbed complex. It's the path's largest rise from a minimum to a later saddle. The path itself starts 0.59 eV above the latter, and no barrier between those two was calculated. In rev-vdW-DF2 and RPBE, another of the path's saddles or minima gives a larger value, which is the one given.", "eV": {"r²SCAN+rVV10": 0.6, "HSE06-D3(BJ)": 0.68, "rev-vdW-DF2": 0.53, "RPBE": 0.07}, "agreement": "The slab's 3 methods with dispersion span 0.15 eV, or 25% of r²SCAN+rVV10's value.", "zero_point_term_to_add_eV": {"r²SCAN+rVV10": -0.09}}, {"quantity": "saddle's energy from the gas", "definition": "The energy of saddle 1 less that of the reactants apart. It's negative where the saddle lies below the gas's level. In rev-vdW-DF2 and RPBE, another of the path's saddles or minima gives a larger value, which is the one given.", "eV": {"r²SCAN+rVV10": -2.26, "HSE06-D3(BJ)": -2.29, "rev-vdW-DF2": -2.07, "RPBE": -1.36}, "agreement": "The slab's 3 methods with dispersion agree on the sign, and span 0.22 eV, or 10% of r²SCAN+rVV10's value. RPBE, without dispersion, has the same sign as r²SCAN+rVV10.", "zero_point_term_to_add_eV": {"r²SCAN+rVV10": -0.05}}, {"quantity": "reverse barrier", "definition": "The energy of saddle 1 less that of the path's end. It's the largest such rise on the way back from the path's end. In rev-vdW-DF2 and RPBE, another of the path's saddles or minima gives a larger value, which is the one given.", "eV": {"r²SCAN+rVV10": 0.38, "HSE06-D3(BJ)": 0.41, "rev-vdW-DF2": 0.39, "RPBE": 0.32}, "agreement": "The slab's 3 methods with dispersion span 0.03 eV, or 8% of r²SCAN+rVV10's value.", "zero_point_term_to_add_eV": {"r²SCAN+rVV10": -0.1}}, {"quantity": "largest rise", "definition": "Each method's own largest rise from one state to a later one, between the reactants and the products, among the states that it calculated. In r²SCAN+rVV10 it's from the adsorbed complex to the products apart.", "eV": {"r²SCAN+rVV10": 2.16, "HSE06-D3(BJ)": 2.17, "rev-vdW-DF2": 1.92, "RPBE": 1.45}, "agreement": "The slab's 3 methods with dispersion span 0.25 eV, or 12% of r²SCAN+rVV10's value.", "zero_point_term_to_add_eV": {"r²SCAN+rVV10": -0.15}}, {"quantity": "adsorption energy", "definition": "The energy of the adsorbed complex less that of the reactants apart. It's negative where the gas binds, before it reacts. Only places near the reacting sites were searched.", "eV": {"r²SCAN+rVV10": -2.86, "HSE06-D3(BJ)": -2.97, "rev-vdW-DF2": -2.6, "RPBE": -1.43}, "agreement": "The slab's 3 methods with dispersion agree on the sign, and span 0.37 eV, or 13% of r²SCAN+rVV10's value. RPBE, without dispersion, has the same sign as r²SCAN+rVV10.", "zero_point_term_to_add_eV": {"r²SCAN+rVV10": 0.04}}, {"quantity": "reaction energy", "definition": "The energy of the products apart less that of the reactants apart. It's negative where the step releases energy. The surface after was relaxed from this path's end, and may not be in its lowest form.", "eV": {"r²SCAN+rVV10": -0.71, "HSE06-D3(BJ)": -0.81, "rev-vdW-DF2": -0.68, "RPBE": -0.23}, "agreement": "The slab's 3 methods with dispersion agree on the sign, and span 0.13 eV, or 18% of r²SCAN+rVV10's value. RPBE, without dispersion, has the same sign as r²SCAN+rVV10.", "zero_point_term_to_add_eV": {"r²SCAN+rVV10": -0.11}}, {"quantity": "reaction energy to the lowest product found", "definition": "The same equation's energy, to the lowest product of a separate search over sites and conformers, which a learned potential proposed and DFT relaxed. No path to that product was calculated. This case's series take this value. Its route or site, before it relaxed: at an NH₂ on Ga, with the protons on and beside the graft free to move. In it N151 is bonded to H154, Si93 and Ga157; N158 is bonded to H161, H159, Al166 and Ga157; H159 is bonded to N158; Al166 is bonded to N158, N162, Cl169 and Cl167.", "eV": {"r²SCAN+rVV10": -1.5, "HSE06-D3(BJ)": -1.61, "rev-vdW-DF2": -1.38, "RPBE": -1.11}, "agreement": "The slab's 3 methods with dispersion agree on the sign, and span 0.23 eV, or 15% of r²SCAN+rVV10's value. RPBE, without dispersion, has the same sign as r²SCAN+rVV10."}, {"quantity": "reaction energy before anything leaves", "definition": "The energy of the path's end less that of the reactants apart. At the path's end the acid is a salt, with its proton on N98, 3.3 Å from the halide.", "eV": {"r²SCAN+rVV10": -2.64, "HSE06-D3(BJ)": -2.7, "rev-vdW-DF2": -2.47, "RPBE": -1.69}, "agreement": "The slab's 3 methods with dispersion agree on the sign, and span 0.23 eV, or 9% of r²SCAN+rVV10's value. RPBE, without dispersion, has the same sign as r²SCAN+rVV10.", "zero_point_term_to_add_eV": {"r²SCAN+rVV10": 0.05}}, {"quantity": "desorption energy of what leaves", "definition": "The energy of the products apart less that of the path's end. It includes the surface's relaxation afterwards, and no barrier to it was searched for. At the path's end the acid is a salt, with its proton on N98, 3.3 Å from the halide.", "eV": {"HSE06-D3(BJ)": 1.9, "rev-vdW-DF2": 1.79, "RPBE": 1.45}, "zero_point_term_to_add_eV": {"r²SCAN+rVV10": -0.16}}], "rate_constants": {"about": "log₁₀ of rates in s⁻¹ over one saddle at one site, by harmonic transition-state theory. Each takes its method's energies, and r²SCAN+rVV10's quantum vibrations of the atoms that the zero-point terms cover, with those under 50 cm⁻¹ raised to that. The spread is that of the methods with dispersion. It isn't the whole error, since tunnelling, other paths, anharmonic motion and the other atoms' entropy are left out. None is given where a barrier is too low for the theory, or from a molecule that the method binds by under 3kT. They haven't been checked against measurements, and aren't rates of growth or etching.", "tables": [{"of": "From the adsorbed complex over saddle 1. The molecule can desorb instead, so this doesn't rank gases by how readily they react. The products lie above this saddle, so the whole step can be far slower.", "rates": [{"celsius": 100, "log10_per_second": {"r²SCAN+rVV10": 6.3, "HSE06-D3(BJ)": 5.3, "rev-vdW-DF2": 7.7, "RPBE": null}, "spread_in_decades": 2.4}, {"celsius": 200, "log10_per_second": {"r²SCAN+rVV10": 7.8, "HSE06-D3(BJ)": 7.0, "rev-vdW-DF2": 8.9, "RPBE": null}, "spread_in_decades": 1.9}, {"celsius": 300, "log10_per_second": {"r²SCAN+rVV10": 8.8, "HSE06-D3(BJ)": 8.1, "rev-vdW-DF2": 9.7, "RPBE": null}, "spread_in_decades": 1.6}, {"celsius": 400, "log10_per_second": {"r²SCAN+rVV10": 9.5, "HSE06-D3(BJ)": 8.9, "rev-vdW-DF2": 10.2, "RPBE": null}, "spread_in_decades": 1.3}]}, {"of": "Backwards from the path's end over saddle 1. The molecule can desorb instead, so this doesn't rank gases by how readily they react.", "rates": [{"celsius": 100, "log10_per_second": {"r²SCAN+rVV10": 9.0, "HSE06-D3(BJ)": 8.5, "rev-vdW-DF2": 9.2, "RPBE": 10.1}, "spread_in_decades": 0.7}, {"celsius": 200, "log10_per_second": {"r²SCAN+rVV10": 9.9, "HSE06-D3(BJ)": 9.5, "rev-vdW-DF2": 10.0, "RPBE": 10.7}, "spread_in_decades": 0.5}, {"celsius": 300, "log10_per_second": {"r²SCAN+rVV10": 10.4, "HSE06-D3(BJ)": 10.1, "rev-vdW-DF2": 10.5, "RPBE": 11.1}, "spread_in_decades": 0.4}, {"celsius": 400, "log10_per_second": {"r²SCAN+rVV10": 10.8, "HSE06-D3(BJ)": 10.6, "rev-vdW-DF2": 10.9, "RPBE": 11.4}, "spread_in_decades": 0.3}]}]}, "notes": ["In the search for the lowest product the protons around the graft could move. So its bridging N usually keeps both its H atoms, with a neighbouring group having lost one instead, and the graft can gain a further bond to the surface. The equation shows neither.", "HSE06-D3(BJ)'s exact exchange is on VASP's coarser grid (PRECFOCK = Fast). "], "states": {"about": "All of these are r²SCAN+rVV10's, unless a key names another method. An atom's number is its place in the cell, and a bonded neighbour is any atom within about 1.3 times the sum of the covalent radii, which at a saddle can be a mere contact. Energies count from the surface before the step, with any arriving gas far away. An imaginary wavenumber is from DFT's curvature along a direction that the optimiser's model gave, so its size is roughly a lower limit. Stiff vibrations are the harmonic ones above 1300 cm⁻¹, of the atoms around the reacting bonds alone. A slab's gap and edges are those of the whole thin slab at its k-points, surface states and underside included, so they aren't the material's own. Where a molecule has no bound empty level, its LUMO is a state of its box. The dipole is the whole cell's, and is positive where its positive end is on top. Bader's charges are from VASP's smooth valence density, in basins that critic2 found, and in tests lay up to 0.23 e from those of our DFT code (about 6% of Si's, and 10% of H's). ", "in_order": [{"state": "the surface before the step", "is": "a minimum", "lengths_Å": {"N158–H160": 1.02, "H160–N98": 3.96}, "stiff_vibrations_per_cm": [1586, 3339, 3365, 3516], "bonded_neighbours_Å": {"N98": "H130 1.02, Si71 1.71, Si87 1.71", "N158": "H160 1.02, H161 1.02, Ga157 1.88", "H160": "N158 1.02"}, "bader_charges_e": {"N98": -2.02, "N158": -1.45, "H160": 0.4}, "gap_eV": {"r²SCAN+rVV10": 3.76, "HSE06-D3(BJ)": 4.24}, "band_edges_from_the_vacuum_eV": {"r²SCAN+rVV10": {"highest_filled": -4.48, "lowest_empty": -0.73}, "HSE06-D3(BJ)": {"highest_filled": -5.1, "lowest_empty": -0.86}}, "dipole_e_Å": 0.55}, {"state": "the arriving gas", "is": "a molecule of AlCl₃", "lengths_Å": {"Al166–Cl167": 2.06}, "bonded_neighbours_Å": {"Al166": "Cl169 2.06, Cl168 2.06, Cl167 2.06", "Cl167": "Al166 2.06"}, "bader_charges_e": {"Al166": 2.36, "Cl167": -0.79}, "homo_lumo_gap_eV": {"r²SCAN+rVV10": 6.52, "HSE06-D3(BJ)": 7.16}}, {"state": "the adsorbed complex", "is": "a minimum off the path, the lowest that was found with the gas whole, which may lie at another site", "energy_eV": -2.86, "lengths_Å": {"Al166–Cl167": 2.26, "Al166–N162": 1.99, "Al166–N141": 2.01}, "stiff_vibrations_per_cm": [1599, 3304, 3347, 3514], "bonded_neighbours_Å": {"N141": "H145 1.02, H147 1.02, Si89 1.79, Al166 2.01", "N162": "H164 1.02, H165 1.02, Ga157 1.96, Al166 1.99", "Al166": "N162 1.99, N141 2.01, Cl169 2.18, Cl167 2.26, Cl168 2.26", "Cl167": "Al166 2.26"}, "bader_charges_e": {"N141": -1.75, "N162": -1.5, "Al166": 2.42, "Cl167": -0.82, "sum over the atoms from the gas": -0.04}, "gap_eV": {"r²SCAN+rVV10": 4.31, "HSE06-D3(BJ)": 4.96}, "dipole_e_Å": -0.65, "other_bonds_since_the_reactants": "N141–Al166 and N162–Al166 formed"}, {"state": "the path's start", "is": "a minimum", "energy_eV": -2.27, "lengths_Å": {"Al166–N158": 3.47, "N158–H160": 1.11, "Al166–Cl167": 2.15, "H160–Cl167": 4.01, "H160–N98": 1.58}, "other_bonds_since_the_reactants": "H130–N158, N151–Ga157 and N162–Al166 formed, and N98–H130 parted"}, {"state": "saddle 1", "is": "a saddle", "energy_eV": -2.26, "lengths_Å": {"Al166–N158": 3.5, "N158–H160": 1.21, "Al166–Cl167": 2.15, "H160–Cl167": 4.12, "H160–N98": 1.41}, "angles_deg": {"H160–N158–Al166": 152, "Cl167–Al166–N158": 70}, "imaginary_wavenumber_per_cm": 551, "stiff_vibrations_per_cm": [1481, 1620, 1636, 3389, 3454], "bonded_neighbours_Å": {"N98": "Si87 1.67, Si71 1.67", "N158": "H161 1.02, H130 1.02, H160 1.21, Ga157 1.90", "H160": "N158 1.21", "Al166": "N162 1.90, Cl168 2.11, Cl169 2.14, Cl167 2.15", "Cl167": "Al166 2.15"}, "bader_charges_e": {"N98": -2.17, "N158": -1.39, "H160": 0.52, "Al166": 2.4, "Cl167": -0.81}, "gap_eV": {"r²SCAN+rVV10": 3.82, "HSE06-D3(BJ)": 4.44}, "dipole_e_Å": -0.48, "other_bonds_since_the_reactants": "H130–N158, N151–Ga157 and N162–Al166 formed, and N98–H130 parted"}, {"state": "intermediate 1", "is": "a minimum", "energy_eV": -2.52, "lengths_Å": {"Al166–N158": 3.48, "N158–H160": 1.84, "Al166–Cl167": 2.15, "H160–Cl167": 4.54, "H160–N98": 1.05}, "other_bonds_since_the_reactants": "H130–N158, N151–Ga157 and N162–Al166 formed, and N98–H130 parted"}, {"state": "saddle 2", "is": "a saddle", "energy_eV": -2.29, "lengths_Å": {"Al166–N158": 2.78, "N158–H160": 2.21, "Al166–Cl167": 2.18, "H160–Cl167": 4.21, "H160–N98": 1.02}, "angles_deg": {"H160–N158–Al166": 143, "Cl167–Al166–N158": 77}, "stiff_vibrations_per_cm": [1566, 3340, 3538, 3643], "bonded_neighbours_Å": {"N98": "H160 1.02, Si71 1.70, Si87 1.71", "N158": "H161 1.01, H130 1.01, Ga157 1.84", "H160": "N98 1.02", "Cl167": "Al166 2.18"}, "bader_charges_e": {"N98": -2.03, "N158": -1.46, "H160": 0.46, "Al166": 2.4, "Cl167": -0.82}, "gap_eV": {"r²SCAN+rVV10": 4.08, "HSE06-D3(BJ)": 4.75}, "dipole_e_Å": -1.07, "other_bonds_since_the_reactants": "H130–N158, N151–Ga157 and N162–Al166 formed, and N98–H130 parted"}, {"state": "intermediate 2", "is": "a minimum", "energy_eV": -2.49, "lengths_Å": {"Al166–N158": 2.06, "N158–H160": 2.37, "Al166–Cl167": 2.28, "H160–Cl167": 4.0, "H160–N98": 1.01}, "other_bonds_since_the_reactants": "H130–N158, N151–Ga157 and N162–Al166 formed, and N98–H130 parted"}, {"state": "saddle 3", "is": "a saddle", "energy_eV": -2.35, "lengths_Å": {"Al166–N158": 1.94, "N158–H160": 2.4, "Al166–Cl167": 2.86, "H160–Cl167": 3.68, "H160–N98": 1.01}, "angles_deg": {"H160–N158–Al166": 153, "Cl167–Al166–N158": 74}, "stiff_vibrations_per_cm": [1534, 3337, 3448, 3526], "bonded_neighbours_Å": {"N98": "H160 1.01, Si71 1.71, Si87 1.71", "N158": "H161 1.02, H130 1.02, Al166 1.94, Ga157 1.97", "H160": "N98 1.01", "Al166": "N158 1.94, N162 1.94, Cl168 2.11, Cl169 2.21", "Cl167": "none"}, "bader_charges_e": {"N98": -1.99, "N158": -1.59, "H160": 0.43, "Al166": 2.4, "Cl167": -0.8}, "gap_eV": {"r²SCAN+rVV10": 4.1, "HSE06-D3(BJ)": 4.8}, "dipole_e_Å": -1.06, "other_bonds_since_the_reactants": "H130–N158, N151–Ga157 and N162–Al166 formed, and N98–H130 parted"}, {"state": "the path's end", "is": "a minimum", "energy_eV": -2.64, "lengths_Å": {"Al166–N158": 1.91, "N158–H160": 2.63, "Al166–Cl167": 3.96, "H160–Cl167": 3.32, "H160–N98": 1.01}, "stiff_vibrations_per_cm": [1587, 3022, 3380, 3513], "bonded_neighbours_Å": {"N98": "H160 1.01, Si71 1.71, Si87 1.72", "N158": "H161 1.02, H130 1.04, Al166 1.91, Ga157 1.99", "H160": "N98 1.01", "Al166": "N158 1.91, N162 1.91, Cl168 2.09, Cl169 2.14", "Cl167": "none"}, "bader_charges_e": {"N98": -2.0, "N158": -1.63, "H160": 0.45, "Al166": 2.4, "Cl167": -0.78}, "gap_eV": {"r²SCAN+rVV10": 4.11, "HSE06-D3(BJ)": 4.81}, "dipole_e_Å": -0.88, "other_bonds_since_the_reactants": "H130–N158, N151–Ga157 and N162–Al166 formed, and N98–H130 parted"}, {"state": "the surface after the step", "is": "a minimum", "lengths_Å": {"Al166–N158": 1.87}, "stiff_vibrations_per_cm": [1591, 2829, 3329], "bonded_neighbours_Å": {"N98": "Si87 1.65, Si71 1.66", "N158": "H161 1.02, H130 1.05, Al166 1.87, Ga157 1.94", "Al166": "N158 1.87, N162 1.91, Cl169 2.12, Cl168 2.13"}, "bader_charges_e": {"N98": -2.22, "N158": -1.65, "Al166": 2.4}, "gap_eV": {"r²SCAN+rVV10": 3.48, "HSE06-D3(BJ)": 4.02}, "band_edges_from_the_vacuum_eV": {"r²SCAN+rVV10": {"highest_filled": -4.87, "lowest_empty": -1.39}, "HSE06-D3(BJ)": {"highest_filled": -5.44, "lowest_empty": -1.43}}, "dipole_e_Å": 0.13, "other_bonds_since_the_reactants": "H130–N158, N151–Ga157 and N162–Al166 formed, and N98–H130 parted"}, {"state": "the leaving gas", "is": "a molecule of HCl", "lengths_Å": {"H160–Cl167": 1.28}, "stiff_vibrations_per_cm": [2972], "bonded_neighbours_Å": {"H160": "Cl167 1.28", "Cl167": "H160 1.28"}, "bader_charges_e": {"H160": 0.29, "Cl167": -0.29}, "homo_lumo_gap_eV": {"r²SCAN+rVV10": 7.79, "HSE06-D3(BJ)": 8.31}}]}, "structures": {"about": "Positions in Å of the reacting groups and the atoms that hold them, with the vacuum along +z. The slab is periodic in its plane, so two bonded atoms may be printed a cell apart. The minima and saddles are r²SCAN+rVV10's.", "the path's start": "Si71 5.45 6.20 11.62; Si87 8.01 6.01 13.04; N98 6.37 6.24 13.01; H130 5.45 7.34 15.86; Ga157 4.47 9.13 14.54; N158 4.91 7.32 15.00; H160 5.56 6.90 14.19; H161 4.18 6.62 15.13; N162 4.33 10.12 16.25; Al166 4.50 9.18 17.90; Cl167 6.46 8.29 17.84; Cl168 4.26 10.58 19.46; Cl169 2.96 7.71 17.77", "saddle 1": "Si71 5.45 6.20 11.61; Si87 8.01 6.01 13.04; N98 6.36 6.24 13.01; H130 5.49 7.31 15.79; Ga157 4.49 9.11 14.53; N158 4.95 7.31 14.93; H160 5.64 6.84 14.06; H161 4.22 6.61 15.08; N162 4.35 10.10 16.24; Al166 4.51 9.15 17.88; Cl167 6.48 8.27 17.83; Cl168 4.27 10.54 19.45; Cl169 2.96 7.69 17.74", "saddle 2": "Si71 5.41 6.20 11.56; Si87 8.09 6.01 13.04; N98 6.40 6.21 12.95; H130 5.53 7.07 15.62; Ga157 4.49 9.10 14.57; N158 4.64 7.44 15.34; H160 5.91 6.66 13.73; H161 3.96 6.70 15.31; N162 4.45 10.13 16.27; Al166 4.69 8.88 17.73; Cl167 6.66 7.97 17.66; Cl168 4.82 10.28 19.36; Cl169 2.87 7.78 18.00", "saddle 3": "Si71 5.41 6.20 11.55; Si87 8.11 6.01 13.04; N98 6.41 6.19 12.94; H130 5.58 7.06 15.59; Ga157 4.50 9.10 14.58; N158 4.61 7.40 15.57; H160 5.97 6.66 13.72; H161 4.03 6.61 15.29; N162 4.51 9.94 16.41; Al166 4.37 8.22 17.30; Cl167 7.17 7.71 17.04; Cl168 4.82 8.16 19.36; Cl169 2.18 7.94 17.35", "the path's end": "Si71 5.42 6.21 11.56; Si87 8.13 5.99 13.03; N98 6.42 6.19 12.94; H130 5.46 7.21 15.98; Ga157 4.58 9.13 14.59; N158 4.48 7.49 15.73; H160 6.00 6.62 13.76; H161 4.06 6.64 15.35; N162 4.39 10.04 16.37; Al166 3.82 8.44 17.25; Cl167 7.53 7.18 16.65; Cl168 4.79 8.08 19.07; Cl169 1.69 8.39 17.45"}, "notes_on_the_results": {"doubts": ["The path's start lies 0.59 eV above the adsorbed complex. No path up to it was converged, so a higher saddle may lie there. Or a much easier way may start from that complex.", "By the path's start, N98–H130 parted too. The equation doesn't show that, and the energies include it.", "This path's product lies 0.8 eV above the lowest that was found in r²SCAN+rVV10, so the rise to it is this path's alone, and the step's may be far lower."]}, "run_times": ["search for the lowest product with the learned potential PET-MAD and D3(BJ), 4 runs (169 to 172 atoms): 775 to 1,481 s each on 16 vCPUs (AMD EPYC).", "first guesses at the step's saddles with the learned potential PET-MAD and D3(BJ), 4 runs (169 to 172 atoms): 449 to 1,197 s each on 16 vCPUs (AMD EPYC, Intel Xeon).", "relaxations with a learned potential, and not DFT, 5 runs (165 to 169 atoms): 25 to 54 s each on one shared H100.", "checks of the proposed structures with the learned potential PET-MAD and D3(BJ), 5 runs (169 to 172 atoms): 60 to 502 s each on 8 vCPUs (AMD EPYC).", "r²SCAN+rVV10 relaxation in VASP, with the learned potential PET-MAD choosing the steps, 27 runs (159 to 169 atoms): 414 to 1,448 s each on 32 vCPUs (AMD EPYC, Intel Xeon).", "r²SCAN+rVV10 single point in VASP, after a rough start in RPBE, 34 runs (159 to 169 atoms): 274 to 671 s each on 32 vCPUs (AMD EPYC, Intel Xeon).", "r²SCAN+rVV10 relaxation of a molecule in VASP, with the learned potential PET-MAD choosing the steps, 4 runs (2 to 13 atoms): 52 to 440 s each on 8 vCPUs (AMD EPYC, Intel Xeon).", "r²SCAN+rVV10 single point of a molecule in VASP, after a rough start in RPBE, 4 runs (2 to 13 atoms): 75 to 241 s each on 8 vCPUs (AMD EPYC, Intel Xeon).", "search for the step's paths with the learned potential PET-MAD and D3(BJ) (169 atoms): 10,455 s on 16 vCPUs (Intel Xeon).", "searches for saddles and their ends with a learned potential, and not DFT, 3 runs (169 atoms): 19 to 441 s each on one shared H100.", "turning groups about their bonds, with no energies: 3 s on 4 vCPUs (Intel Xeon).", "r²SCAN+rVV10 search for saddles and their ends in VASP, with the learned potential PET-MAD choosing the steps (169 atoms): 12,066 s on 32 vCPUs (AMD EPYC).", "rev-vdW-DF2 single point in VASP, after a rough start in RPBE, 8 runs (165 to 169 atoms): 264 to 538 s each on 16 vCPUs (AMD EPYC, Intel Xeon).", "RPBE single point in VASP, after a rough start in RPBE, 8 runs (165 to 169 atoms): 235 to 467 s each on 16 vCPUs (AMD EPYC, Intel Xeon).", "HSE06-D3(BJ) single point in VASP, after a rough start in RPBE, 8 runs (165 to 169 atoms): 406 to 937 s each on 32 vCPUs (AMD EPYC, Intel Xeon).", "rev-vdW-DF2 single point of a molecule in VASP, after a rough start in RPBE, 2 runs (2 to 4 atoms): 28 to 41 s each on 8 vCPUs (AMD EPYC).", "RPBE single point of a molecule in VASP, after a rough start in RPBE, 2 runs (2 to 4 atoms): 18 to 21 s each on 8 vCPUs (AMD EPYC).", "HSE06-D3(BJ) single point of a molecule in VASP, after a rough start in RPBE, 2 runs (2 to 4 atoms): 29 to 35 s each on 8 vCPUs (AMD EPYC).", "r²SCAN+rVV10 force constants by finite differences in VASP, 7 runs (165 to 169 atoms): 4,021 to 8,376 s each on 32 vCPUs (AMD EPYC, Intel Xeon).", "r²SCAN+rVV10 force constants by finite differences in VASP, 2 runs (2 to 4 atoms): 192 to 658 s each on 8 vCPUs (AMD EPYC, Intel Xeon)."]}